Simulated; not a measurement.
{"step": "Al(CH3)3* + RhCl(PF3)2* → Al(CH3)3Cl* + Rh(PF3)2*", "face": "RhAl(110)", "about": "Part of a network of reactions for the thermal atomic layer deposition of RhAl on itself. The slab was cut from the crystal at rev-vdW-DF2's lattice (a = 2.990 Å), and is 6.4 Å thick, with its lowest 50% of atoms held and Al and Rh outermost. In rev-vdW-DF2 it had the lowest surface energy of 8 endings of 5 low-index faces that aren't polar, each in its smallest cell, at chemical potentials midway between those of the film's equilibria with its two neighbouring solids. In rev-vdW-DF2's tests of this slab with Cl, CO and an adatom, a finer k-mesh than the energies' moved an energy of adsorption by up to 0.04 eV (2.3%), a wider cell (where the site was the same) by 0.009 eV (0.5%), and more held layers by 0.06 eV (3.7%), where the percentages are of those energies' mean size.", "method": "Plane-wave PAW DFT in our DFT code. rev-vdW-DF2 made the structures and vibrations, from starts that learned potentials proposed, and r²SCAN+rVV10, optB88-vdW and RPBE are single points on those structures. optB88-vdW is close kin to rev-vdW-DF2, so their agreement shows little, and RPBE has no dispersion, so it binds large fragments too weakly. A star marks what is adsorbed. Each fragment is alone in its cell on a clean face, where a film that grows is crowded and rough. Energies are electronic, with no zero-point energy unless they say so. The slab is Al56Rh56, with its lowest 56 atoms held, in a cell of 1.77 nm² by 25 Å, with a dipole correction. Its k-mesh is 2×2 shifted for structures and 2×2 shifted for energies, which are extrapolated from a Gaussian smearing of 0.2 eV. Each energy had a search for lower electronic states. rev-vdW-DF2's also tested for a magnet, and the other methods have spin only where it found one. Wavenumbers are with the slab held still, so by the reduced mass the stretch of a bond to one of its atoms is too low, by up to about half where that atom is much the lighter. Reactants and products are each at their lowest found, and apart, from runs that aren't among those timed here. For a metal complex that any cycle doses, a whole silane, H2, O2, O3 and N2O, that is only among the forms in which it lands from the gas. Atoms count as bonded within 1.22 times the sum of their covalent radii plus 0.1 Å, and hollows of different stacking aren't told apart.", "search": "The learned potential PET-MAD began 36 scans and 80 guesses with the bonds half made, and refined the lowest, which it also tried at 24 other places. Another learned potential climbed from 32 copies of the lowest tops. DFT tried 1 of the lowest paths, and a lower one may exist. Moves between sites and conformers are taken to be faster than the step. One calculator jumped between all these structures, which is the likely cause of any warning on its trajectory's energy.", "known_errors": ["Against 15 barriers of small molecules on Ru, Rh, Ir and NiAl, derived from measurements (three are those of functionals that match molecular beams, one of them RPBE), the mean absolute error was 0.41 eV (46% of the mean size) in rev-vdW-DF2, 0.50 (55%) in r²SCAN+rVV10, 0.35 (39%) in optB88-vdW and 0.16 (18%) in RPBE. On average rev-vdW-DF2 put the 7 from the gas 0.56 eV (77%) too low, the 5 splittings on the surface 0.29 eV (31%) too low and the 3 recombinations 0.28 eV (22%) too high. In rev-vdW-DF2, 29 differences between them of over 0.2 eV (0.87 on average) were 58% off, and 86% had the right sign. So rev-vdW-DF2 missed our pass mark (0.2 eV and 25%, with differences under 50% off and 85% right in sign). RPBE met it. Trends between faces are barely tested. No measured case had a halogen, a precursor or a large ligand, or was on Mo or a silicide.", "In all 26 whole reactions that were checked against tabulated enthalpies (of metal halides, carbonyls and RuO₄), all four methods put the way from the gaseous precursor to the film too far uphill, by a mean 1.6 to 1.9 eV a molecule (47% to 57% of the mean size). Their spread doesn't show this error, and how it's shared among the steps is unknown.", "A random 162 steps were searched again on PET-MAD alone, about three times as hard and from another seed. In rev-vdW-DF2 its top was over 0.1 eV lower (about 14% of a typical barrier) in 24, and that much higher in 11. Only 10 of the lower ones were converged saddles that lead to the products, and those were at most 0.5 eV lower.", "As a test of the program alone, VASP made r²SCAN+rVV10 single points on the same structures for 1099 steps of smaller fragments without spin. Its barriers differed from our DFT code's by a mean 0.004 eV (0.6% of their mean size), and by at most 0.03."], "outcome": "On the lowest proposed path DFT couldn't converge this step's saddle, so the barrier is only an estimate, which may be too high or too low. The top is no stationary point: DFT relaxed it with its reacting coordinates held where PET-MAD's path was highest, and with springs on any other bond within the adsorbate that was about to part. ", "reaction_energy_eV": {"rev-vdW-DF2": -0.35, "r²SCAN+rVV10": -0.42, "optB88-vdW": -0.36, "RPBE": -0.29, "range": "0.13 eV, 37% of their mean size (0.07 eV without RPBE)", "signs": "agree"}, "in_rev-vdW-DF2": {"apart": {"Al(CH3)3*": "Al to 2 Al and 2 Rh; C to 1 Rh", "RhCl(PF3)2*": "Rh to 2 Al and 2 Rh; Cl to 1 Rh", "Al(CH3)3Cl*": "Al to 2 Al and 1 Rh; C to 1 Al and 1 Rh; H to 1 Al; Cl to 1 Al and 2 Rh", "Rh(PF3)2*": "Rh to 2 Al and 2 Rh"}, "at_the_top": {"bonds_to_the_slab_Å": {"Al1–Rh(s)": [2.49, 2.51], "Al1–Al(s)": [2.76], "C2–Rh(s)": [2.31], "C6–Rh(s)": [2.28], "Rh14–Al(s)": [2.42, 2.54], "Rh14–Rh(s)": [2.8, 3.01], "Cl15–Rh(s)": [2.58, 2.63], "Cl15–Al(s)": [2.7]}, "own_bonds_Å": {"Al1–C2": 2.2, "Al1–C6": 2.3, "Al1–C10": 1.96, "Rh14–P17": 2.24, "F16–P17": 1.58, "P17–F18": 1.58, "P17–F19": 1.59, "Rh14–P21": 2.17, "F20–P21": 1.6, "P21–F22": 1.59, "P21–F23": 1.59}, "bader_charge_e": -0.91, "bader_charges_e": {"Al1": 2.06, "C2": -0.5, "C6": -0.42, "C10": -0.7, "Rh14": -0.75, "Cl15": -0.55, "F16": -0.79, "P17": 2.38, "F18": -0.8, "F19": -0.81, "F20": -0.82, "P21": 2.35, "F22": -0.79, "F23": -0.82}, "work_function_eV": {"clean": 5.02, "with_it": 4.96}, "d_band_centre_of_the_bonded_atoms_when_clean_eV": -1.62, "largest_move_of_a_slab_atom_Å": 0.26, "wavenumbers_cm-1": "75i 27 29 36 40 53 65 72 80 93 99 106 111 120 131 160 162 167 182 188 192 198 205 211 231 237 241 258 277 296 324 334 347 356 365 378 471 492 582 633 672 682 701 702 725 756 768 772 783 809 820 1192 1207 1254 1369 1381 1401 1401 1415 1430 2801 2860 2873 2932 2968 3004 3006 3022 3025", "structure_Å": "Al1 0.00 0.00 2.02; C2 1.12 1.87 2.29; H3 1.87 1.34 2.90; H4 1.53 2.88 2.16; H5 0.23 2.06 2.92; C6 -2.30 -0.07 2.13; H7 -2.39 -0.99 2.72; H8 -1.85 0.71 2.80; H9 -3.32 0.37 2.08; C10 0.26 -0.73 3.83; H11 -0.19 -0.06 4.58; H12 1.33 -0.83 4.07; H13 -0.21 -1.72 3.93; Rh14 2.08 -5.63 1.84; Cl15 2.00 -2.79 1.94; F16 0.60 -5.21 4.75; P17 0.32 -5.50 3.22; F18 -0.61 -6.77 3.42; F19 -0.84 -4.41 3.05; F20 3.01 -8.56 3.04; P21 3.31 -6.99 3.01; F22 3.21 -6.79 4.58; F23 4.90 -7.08 2.97; Al(s) 1.01 -1.38 -0.15; Rh(s) -1.45 -0.53 0.06; Rh(s) 1.04 1.20 0.08; Al(s) 0.93 -6.63 -0.03; Al(s) 3.55 -4.84 -0.08; Rh(s) 1.03 -3.95 -0.15; Rh(s) 3.47 -7.41 -0.15; Rh(s) 3.46 -2.26 -0.18"}}, "notes": ["Whatever has over nine atoms other than H is in a wider cell than the rest. Each energy is taken against its own cell's clean slab."], "doubts": ["Some of these results are doubtful; see the notes after them."], "notes_on_the_results": {"doubts": ["Al(CH3)3Cl* has a pose 0.47 eV lower in rev-vdW-DF2 that counts as broken, though its Al–C distance is only 2.76 Å, so its energy depends on where a bond is taken to end."]}, "run_times": ["a search for a fragment's poses with the learned potential PET-MAD (125 atoms): 1,026 s on 16 vCPUs (Intel Xeon).", "a search for a step's saddles with the learned potential PET-MAD (135 atoms): 2,881 s on 16 vCPUs (AMD EPYC).", "rev-vdW-DF2 search for a saddle and its ends in our DFT code, with the learned potential PET-MAD choosing the steps (135 atoms): 1,582 s on 16 vCPUs (AMD EPYC).", "rev-vdW-DF2 relaxation of a slab in our DFT code (112 atoms): 67 s on 16 vCPUs (AMD EPYC).", "rev-vdW-DF2 single point on a slab in our DFT code, with a search for lower electronic states, 3 runs (112 to 135 atoms): 44 to 529 s each on 16 vCPUs (AMD EPYC, Intel Xeon).", "r²SCAN+rVV10 single point on a slab in our DFT code, with a search for lower electronic states, 2 runs (112 to 135 atoms): 207 to 306 s each on 16 vCPUs (AMD EPYC, Intel Xeon).", "optB88-vdW single point on a slab in our DFT code, with a search for lower electronic states, 2 runs (112 to 135 atoms): 58 to 90 s each on 16 vCPUs (AMD EPYC, Intel Xeon).", "RPBE single point on a slab in our DFT code, with a search for lower electronic states, 2 runs (112 to 135 atoms): 45 to 141 s each on 16 vCPUs (AMD EPYC, Intel Xeon).", "searches for saddles and their ends with a learned potential, and not DFT (135 atoms): 29 s on one shared H100.", "rev-vdW-DF2 force constants of an adsorbate by finite differences in our DFT code, 4 runs (135 atoms): 764 to 1,519 s each on 16 vCPUs (AMD EPYC, Intel Xeon)."]}